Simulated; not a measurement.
{"formula": "CaAlAs", "space_group": "Cmcm", "property": "orbital make-up of the electronic states", "method": {"name": "r²SCAN, with Löwdin's projections of the states", "program": "our DFT code", "known_error": "In our tests on 61 crystals, our DFT code and VASP agreed within 0.05 eV on a centre and 1 point on a share nine times in ten, but another choice of orbitals often changes a share by 10 to 60% of itself, and typically moves a centre by 0.1 eV, or by 0.3 for an early metal's d and 0.7 for a metal's p."}, "notes": ["Our DFT code projects the states on free atoms' orbitals, made orthogonal by Löwdin's method, and our own script averages over energy, so counts and shares are approximate.", "A shell's centre is the mean energy of the middle 80% of its filled states, over all its element's atoms, and its marks are the means around their 10% and 90% points. Its count includes its share of the bonds, so a formally empty shell has one too.", "Energies are from the Fermi level, and states are counted down to −17 eV. A shell may have gaps between its marks, so its centre is a mean and needn't be a level. Weight in a distant band can pull a mark far out, and the centre too.", "Densities of states are of both spins, and are converged to about 5%, except beside narrow peaks and in dips. Those at the Fermi level are averaged over about 0.1 eV, so beside a steep edge they take in its tail.", "The rest of the states lies in shells that aren't named, such as most elements' outer s, or in no orbital, as between the atoms. Most metals' empty p shells aren't projected on, so their neighbours' counts and shares take in part of that weight.", "The empty d shell of Ca is projected on for the shares, and not for the counts.", "The d shell of Ca is wide enough to take in part of the neighbours' states, so its weight at the Fermi level can be too high."], "structure": {"cell": {"a": 3.867, "b": 16.081, "c": 4.662}, "sites": [["Ca", "4c", 0, 0.1693, 0.25], ["Al", "4c", 0, 0.9614, 0.25], ["As", "4c", 0, 0.3563, 0.25]], "relaxed_in": "r²SCAN", "starting_structure": "a calculated one from the Alexandria database"}, "values": {"filled_shells": {"Al 3p": {"electrons_per_atom": 2.1, "centre_eV": null, "lower_mark_eV": null, "upper_mark_eV": -1.3}, "As 4s": {"electrons_per_atom": 1.6, "centre_eV": -11.41, "lower_mark_eV": -11.9, "upper_mark_eV": -8.2}, "As 4p": {"electrons_per_atom": 4.5, "centre_eV": -3.08, "lower_mark_eV": -5.4, "upper_mark_eV": -1.8}}, "states_at_the_fermi_level_per_eV_per_atom": 0.055, "mean_states_per_eV_per_atom_in_ranges_from_the_fermi_level": {"−1.5 to 0 eV": 0.13, "−0.3 to 0 eV": 0.041, "0 to 0.3 eV": 0.1, "0 to 1.5 eV": 0.36}, "shares_at_the_fermi_level_percent": {"Al 3p": 36, "Ca 3d": 25, "As 4p": 12, "As 4s": 2, "the rest": 25}, "states_at_the_fermi_level_per_eV_per_atom_of_its_element": {"Ca 3d": 0.041, "Al 3p": 0.059, "As 4s": 0.004, "As 4p": 0.02}}, "ground_state": {"method": "r²SCAN", "program": "our DFT code", "energy_above_hull_meV_per_atom": 82, "magnetic_order": "none"}, "notes_on_the_results": {"notes": ["Part of Al 3p lies far down, among the s bands, which pull its lower mark down to −9.8 eV, and can pull its centre too, which comes out at −3.71 eV, so neither is given as a value.", "Within 1.5 eV of the Fermi level the density of states, per eV and atom and averaged over about 0.1 eV, is highest (0.57) at +0.75 eV. Within 1.5 eV of the Fermi level it is lowest (0.038) at −0.15 eV."]}, "run_times": {"this_property": ["Our DFT code, r²SCAN single point with density of states, 2 runs (6 atoms, 800 k-points, 4,536-point k-mesh for the density of states): 30 to 31 s each on 16 vCPUs (Intel Xeon).", "Of these, the runs added for the analysis of the shells (methods run: r²SCAN) used 8.3 vCPU-minutes.", "Of these, the runs added for the analysis of the Fermi level (methods run: r²SCAN) used 8.0 vCPU-minutes.", "A calculation may also rest on runs that weren't added for it."]}}